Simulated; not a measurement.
{"film": "TaN", "face": "ε-TaN(10-11)", "precursor": "TaH3Cp2", "co_reactants": ["N2H4"], "abbreviations": {"CpH": "cyclopentadiene, C5H6", "Cp": "cyclopentadienyl, C5H5"}, "about": "A calculated cycle of thermal atomic layer deposition (ALD), in growth on one face of the film itself, so it says nothing of nucleation on another material. Its values are calculated, and use a measurement only where they say so. The precursor and the process may never have been tried, and volatility wasn't calculated. * marks an adsorbed species, (g) a gas and (s) a solid. Formulas show which atoms are joined, and no multiple bonds.", "caveat": "In rev-vdW-DF2's tests of this slab with Cl, CO and an adatom, a finer k-mesh than the energies' moved an energy of adsorption by up to 0.02 eV (0.7%), a wider cell (where the site was the same) by 0.006 eV (0.3%), and more held layers by 0.03 eV (1.1%), where the percentages are of those energies' mean size. Vibrations are taken on a rigid slab, so by the reduced mass the stretch of a bond to one of its N, other than H's, can be a quarter or more too low. The film is taken to be this form of the crystal, though it may grow in another, or be amorphous.", "series": ["Thermal ALD on ε-TaN(10-11) with N2H4, in which the metal's precursor changes", "Thermal ALD on ε-TaN(10-11) from TaH3Cp2, in which the co-reactant changes", "Thermal ALD from TaH3Cp2 and N2H4, in which the film or its face changes"], "conditions": "TaH3Cp2 at 10 Pa for 2 s, then N2H4 at 100 Pa for 10 s, each followed by 5 s in vacuum.", "method": {"slab": "The slab was cut from the crystal at rev-vdW-DF2's lattice (a = 5.210, c = 2.913 Å), and is 9.2 Å thick, with its lowest 58% of atoms held and N outermost. In rev-vdW-DF2 it had the lowest surface energy of 12 endings with the film's own formula, of 4 low-index faces that aren't polar, each in its smallest cell.", "dft": "Plane-wave PAW DFT in our DFT code. Each adsorbed fragment and each step was calculated alone on a slab about 11 to 14 Å wide. Learned potentials proposed poses and paths, and rev-vdW-DF2 gave the structures and the adsorbates' harmonic vibrations. r²SCAN+rVV10, optB88-vdW and RPBE are single points on those. optB88-vdW is close kin to rev-vdW-DF2, so their agreement shows little. RPBE has no dispersion, and can leave a molecule unbound on those structures, which acts as a false barrier to its landing, so its kinetics means little for bulky precursors.", "network": "The steps were listed by rule: the loss of each ligand, the scissions of small fragments, chosen transfers of H and of ligands, and the ways to volatile products. A step outside that list may be faster. A metal complex or silane that any of our cycles doses is taken only in the pose in which it lands, even where a step makes it on the face. Some have a form that is lower by 0.2 to about 2 eV, so such a step can be far too slow. A larger ligand breaks down only by the one or two routes that a rough search with the learned potential PET-MAD found easiest, and takes H in one order. That choice matters: for one Ru precursor, adding other cycles' carbon fragments cut the growth 7 to 600 times, and the precursor's own deposition thousands of times. On a nitride the metal can also take one NH3, or a fragment of it, which may have fewer H as ligands leave. It keeps that while its other ligands leave in one assumed order. The metal and its N then join a nitride as at a kink, bare or with one adsorbed O, or in the further run with one halogen, and nitrides can grow in every run. No N bridges two adsorbed metal atoms, and the slab's own N can be bonded to, but leaves only by way of the solid. An amine or a hydrazine gives the metal N only by breaking on the face. For crowding, species with only N, H and the metal count as a co-reactant's, whichever reactant brought their N.", "rates": "Harmonic transition-state theory, on the adsorbates' own modes less a saddle's lowest, with those under 50 cm⁻¹ raised to that, and ideal gases with their full entropy. There's no tunnelling, and equivalent paths count once. Diffusion and a molecule's landing in its adsorbed state are assumed to have no barrier. An atom joins or leaves a solid, with no barrier, as a bare adatom. On a flat face a lone one usually lies well above the solid, so the last ligand may leave more easily at a real step or island. A metal atom can also do so with one of the face's O, as at a kink, and in a further run with one halogen. Either can give etching, which may or may not be real. Where DFT's layers of a compound film's own elements, or of Al or Zn, gather into islands, atoms also pass straight between those and the solids, which can speed etching as well as growth, though a step's values are a lone adatom's. Other atoms first have to leave theirs.", "simulation": "Our own mean-field rate equations, with 15 sites a nm² and nothing fitted to measurements, ran from the clean face for up to 100 cycles. Residues can go on building up for thousands, so even a growth that isn't marked as still changing may later fall, or stop. By-products never return, one with a metal, Si or B but no C or H leaves no faster than its vapour pressure in that functional allows (where it isn't also a reactant, and the calculated solids and 100 Pa of O2 can make it up; RPBE's is often many powers of ten above the others', and can give false etching), and the face keeps its structure. In a cycle, residues stay on top and block the face, and a solid that their chemical potentials favour is only noted. The precursor was also run by itself, on the steps that all its cycles on this face share, and once more with its metal's carbides, nitrides, oxides and phosphides free to grow and one atomic layer of the film within reach. Any carbon of its own can also become graphite, with no barrier, in a third such run, and in no other. In those three its own O, and its N except on a nitride, are crowded as its other fragments are. No other solid has a surface of its own, so the model can miss the growth of an oxide that ends a real window. The cycles ended sooner only where they repeated exactly, or were very slow to integrate. Any others are marked as still changing if their deposit varied by over 5% plus 0.005 atoms a nm² in the last 30, unless they swing. A swing's mean can depend on the time steps. The metal and each calculated compound of the film's two elements can grow, with no barrier to nucleation or to mixing, though a bare metal atom reaches a compound only through its pure solid, and one atomic layer of the earlier film can react in each cycle, or in the whole of a reactant's run by itself. Many windows rest on that depth. Bare foreign adatoms that are under 1e-20 a site name no solid, unless the face also holds islands of them, or bare carbon chains.", "crowding": "A fragment's binding weakens as in DFT's layers of it, or of one with the same two or more atoms other than H, and steeply beyond the densest, which a small cell can make too sharp for a large ligand. Any other, and NH3, is raised by the layer's spreading pressure times its van der Waals footprint, and if it's volatile by at most its binding. Any attraction in DFT's layers is left out, unless single atoms gather into islands. A gas with a calculated vapour pressure counts as volatile above 1e-4 Pa, a sharp switch that can itself start or stop the growth. Only this cycle's own layers lend their curves, so another cycle on this face may crowd the same fragment differently. A molecule that may lie on top of the layer takes almost no room, so one that evaporates slowly can pile up past a layer. A metal complex's saddle is raised as its reactants are, and any other by the mean of its two sides. There are no hydrogen bonds between unlike species, so NH3 and H2O are hindered too much. In 5678 of our rev-vdW-DF2 calculations of a fragment or a saddle in a layer of another, made after this rule was chosen, the mean rise was 0.52 eV, and 0.80 eV by this rule, whose mean error was 0.50 eV (77% of the rises' mean size). 40% of those layers were of O, CO, Cl or F, and 75% on pure metals. A full layer can jam, since a step's products need their whole size in it, which can give a false lack of growth. Growth can be very sensitive to those sizes: making one residue 7% smaller cut one cycle's a hundredfold, and giving fragments that differ only in H their own sizes, in place of one, moved some onsets by over 200 K, in several functionals alike. The model also assumes that H crowds only H, that bare metal atoms crowd only each other, that a co-reactant's own O, N, halogen, Si, B, Al or Zn species crowd only each other (but for O beside a halide or oxide precursor), and that all the rest crowd each other. In DFT's layers those groups do crowd each other. The assumption stands in for a real layer's defects and for reactions on top of it, so the groups' amounts can add up to more than a real face holds. One further run has a single group. Where a layer was calculated in two cells, and its lone fragment binds more strongly in the wider one than in the narrower, that gain is left out, as is any smaller repulsion."}, "checks_against_measurements": ["This model missed our pass mark against published processes (70% of each outcome right, and temperatures within 50 K, better than guessing their median and 75% in order). So did an earlier version, whose cases guided its changes. It ran at its own doses, on flat faces, and is fitted to no case, but wasn't built blind to any. Growth counted, self-limited or not, at any temperature that the paper tried, unless one foreign solid stayed favoured. The figures are rev-vdW-DF2's. Its new cases are too few for a pass. Of 6 processes that grew the metal, it grew it in 3, but all of those are just old cases with one more dose. In 6 that grew an oxide or a nitride, it grew no metal, but nothing else either. For 7 precursors, its temperatures of decomposition were a mean 219 K from the published ones (42% of the absolute temperature; +162 K with its sign), or 120 K (23%; +40 K) if their carbon can become graphite, against 85 K for guessing their median. Many of the published ones are only upper bounds, and one is disputed. On the old cases, which are no test of the changes, it grew the metal in 19 of the 24 that did (RPBE in 4, and rev-vdW-DF2 in 2 if every adsorbate crowds every other), and wrongly in 3 of the 11 that didn't. It was off by 78 K (16%; +58 K) in 18 lowest reported temperatures of growth, against 47 K for guessing, and by 267 K (50%; +255 K) in 8 of decomposition, or 126 K (24%; +37 K) with graphite, against 86 K. Temperatures outside 50 to 650 °C count as those ends, and without graphite 9 of the 15 precursors didn't decompose below 650 °C. Most of the processes that grew the metal burn the ligands of Ru, Rh or Ir, and none confirms the model's growth from a chloride, or of a silicide or an aluminide.", "The model also missed our pass mark on published processes for Co, Cu, Ni, Pt, W and four nitrides, with no silicide or aluminide among them. They were listed beforehand, but the model was then changed after runs on closely related cycles, and a few weren't calculated. In rev-vdW-DF2 it grew the metal in 13 of 15 that did (7 if every adsorbate crowds every other, and 4 in RPBE), though two of those were only a Cu precursor's own decomposition. The count stayed at 13 until more of nitrogen's steps were added, which made it 14, but that came after these results had been seen, so the gain is no test. It grew the metal in just 2 of 12 more that had been set aside as poorer tests. It grew a conducting nitride in 2 of 10 that did, and only from 450 °C. Of 28 that gave an oxide, another nitride or nothing, it wrongly grew the conductor in 11 (4 with that crowding), and nothing in 14. With O₂ or O₃ as the only co-reactant, all 12 processes of Co, Cu, Ni and W really gave oxides, but it gave the metal in 7. It was off by a mean 122 K (23% of the absolute temperature; +89 K with its sign) in 11 lowest reported temperatures of growth, most of all on the nitrides, against 79 K for guessing their median. In 11 temperatures of decomposition, many only bounds and none on Cu or Ni, it was off by 264 K (51%; +264 K), or 135 K (26%; +84 K) with graphite, against 66 K. Those figures count as 650 °C the 2 that didn't grow below that, and the 7 that didn't decompose (1 with graphite).", "Against the tabulated enthalpies of 26 whole reactions of 12 precursors (halides, carbonyls and RuO₄), for each molecule of precursor, the mean absolute error was 1.57 eV (47% of the mean size) in rev-vdW-DF2, 1.59 (47%) in r²SCAN+rVV10, 1.94 (57%) in optB88-vdW and 1.76 (52%) in RPBE. Every one was too far uphill in every method, so the methods' spread doesn't show this error. VASP repeated three of them in all but RPBE, and was a further 0.05 to 0.36 eV uphill (2% to 13% of the error). In rev-vdW-DF2, 93 differences between them of over 0.3 eV (5.1 on average) were 15% off, and 95% had the right sign. So rev-vdW-DF2 missed our pass mark (0.5 eV and 15%). For 3 that burn two precursors' ligands, the mean absolute error was 5.53 eV (8.9% of the mean size) in rev-vdW-DF2, 4.46 (7.1%) in r²SCAN+rVV10, 5.67 (9.1%) in optB88-vdW and 4.88 (7.8%) in RPBE. So rev-vdW-DF2 missed our pass mark (the same).", "Against 15 barriers of small molecules on Ru, Rh, Ir and NiAl, derived from measurements (three are those of functionals that match molecular beams, one of them RPBE), the mean absolute error was 0.41 eV (46% of the mean size) in rev-vdW-DF2, 0.50 (55%) in r²SCAN+rVV10, 0.35 (39%) in optB88-vdW and 0.16 (18%) in RPBE. On average rev-vdW-DF2 put the 7 from the gas 0.56 eV (77%) too low, the 5 splittings on the surface 0.29 eV (31%) too low and the 3 recombinations 0.28 eV (22%) too high. In rev-vdW-DF2, 29 differences between them of over 0.2 eV (0.87 on average) were 58% off, and 86% had the right sign. So rev-vdW-DF2 missed our pass mark (0.2 eV and 25%, with differences under 50% off and 85% right in sign). RPBE met it. Trends between faces are barely tested. No measured case had a halogen, a precursor or a large ligand, or was on Mo or a silicide.", "Against 9 binding energies of H, O and small molecules on Ru, Rh and Ir, derived from measurements, the mean absolute error was 0.33 eV (29% of the mean size) in rev-vdW-DF2, 0.49 (43%) in r²SCAN+rVV10, 0.33 (29%) in optB88-vdW and 0.29 (25%) in RPBE. In rev-vdW-DF2, all of them were too strong. RPBE's error is mostly that of NH₃ and two alkanes, which it binds too weakly or not at all. In rev-vdW-DF2, 7 differences between them of over 0.2 eV (0.61 on average) were 25% off, and 100% had the right sign. So rev-vdW-DF2 missed our pass mark (0.2 eV and 25%, with differences under 50% off and 85% right in sign). Trends between faces are barely tested. No measured case had a halogen, a precursor or a large ligand, or was on Mo or a compound."], "this_network": {"fragments": 84, "steps": {"with a saddle": 136, "with no saddle on their lowest proposed path": 4, "with an estimated top": 11, "dropped, since a fragment of theirs falls apart by itself": 1, "left out for want of a value": 1}, "layers": 14, "left_out": ["TaH2(NH2)Cp2* + H* → TaH(NH2)Cp2* + H2*"]}, "how_steps_are_given": "Each functional's list is the reaction energy and the barrier (electronic, in eV), and log10 of the rate constant per second at 200, 300 and 400 °C. All are for the bare face, and count from reactants that lie apart, so crowding changes them. A rate is the constant times each reactant's coverage, and a landing's is for one site at its dose's pressure. The bonds and the prefactor are rev-vdW-DF2's, and the prefactor goes with the electronic barrier at 300 °C. The lists of fastest steps rank only scissions, chosen transfers and desorption, and not additions or most other reverse steps, which may be faster.", "cycle": {"simulation": "rev-vdW-DF2's at 500 °C", "outcome": "self-limited growth; a dose converts or removes nearly all of the main solid within reach, so the amounts may depend on that assumed depth", "its last cycle's balance for each Ta atom, to two figures, without traces but with side reactions, which an endless supply of gas can make huge": "TaH3Cp2(g) + 1.6e+07 N2H4(g) → 0.0099 Ta5N6(s) + 0.94 TaN(s) + 0.29 CpH(g) + 1.7 CH3CCH(g) + 1.7 C2H2(g) + 3.2e+07 H2(g) + 1.6e+07 N2(g) + 160 NH3(g)", "route": "One closed route along that cycle's net flows, for one unit of TaN. Others run beside it, so its net reaction needn't be the balance.", "net": {"reaction": "TaH3Cp2(g) + 7/4 N2H4(g) → TaN(s) + 2 CH3CCH(g) + 2 C2H2(g) + 4 H2(g) + 5/4 N2(g)", "electronic energy, and free energy at 200, 300 and 400 °C with each gas at 1 bar, in eV": {"rev-vdW-DF2": [4.79, -0.85, -1.81, -2.78], "r²SCAN+rVV10": [5.35, -0.29, -1.25, -2.23], "optB88-vdW": [4.31, -1.33, -2.29, -3.27], "RPBE": [4.02, -1.62, -2.58, -3.56]}, "agreement": "The functionals agree on the sign at 300 °C, where they differ by up to 1.33 eV, or 67% of its mean size."}, "doses": [{"dose": "TaH3Cp2", "sum": "1/5 Ta5N6(s) + TaH3Cp2(g) → TaN(s) + Ta(cyclo[CCHCHCHCH])* + CHCC* + 4 H2(g) + C2* + 1/5 N*", "steps": [{"step": "TaH3Cp2(g) → TaH3Cp2*", "rev-vdW-DF2": [-3.49, 0.0, 3.7, 3.6, 3.6], "r²SCAN+rVV10": [-3.88, 0.0, 3.7, 3.6, 3.6], "optB88-vdW": [-3.59, 0.0, 3.7, 3.6, 3.6], "RPBE": [-1.39, 0.0, 3.7, 3.6, 3.6]}, {"step": "TaH3Cp2* → TaH2Cp2* + H*, with no saddle by assumption", "note": "Many starts of TaH3Cp2* fell apart as they relaxed on the learned potential PET-MAD, so the simulation lets it split and rejoin with no saddle, beside any path that has one. DFT didn't test that.", "reaction_energy_eV": {"rev-vdW-DF2": -1.28, "r²SCAN+rVV10": -1.4, "optB88-vdW": -1.2, "RPBE": -0.86}}, {"step": "TaH2Cp2* → TaHCp2* + H*", "rev-vdW-DF2": [-0.66, 0.25, 11.6, 11.9, 12.2], "r²SCAN+rVV10": [-0.67, 0.28, 11.3, 11.6, 11.9], "optB88-vdW": [-0.63, 0.28, 11.3, 11.7, 11.9], "RPBE": [-0.59, 0.24, 11.7, 12.0, 12.2], "bonds_at_the_saddle": "Ta–H 2.47 Å", "log10_prefactor": 14.1}, {"step": "TaHCp2* → TaCp2* + H*", "rev-vdW-DF2": [-0.6, 0.48, 8.8, 9.6, 10.2], "r²SCAN+rVV10": [-0.52, 0.51, 8.4, 9.3, 9.9], "optB88-vdW": [-0.51, 0.5, 8.5, 9.4, 10.0], "RPBE": [-0.61, 0.5, 8.5, 9.4, 10.0], "bonds_at_the_saddle": "Ta–H 2.59 Å", "log10_prefactor": 13.8}, {"step": "TaCp2* → Ta(cyclo[CCHCHCHCH])(Cp)* + H*", "rev-vdW-DF2": [-1.16, 0.57, 9.7, 10.5, 11.1], "r²SCAN+rVV10": [-1.25, 0.53, 10.1, 10.8, 11.3], "optB88-vdW": [-1.2, 0.55, 9.9, 10.7, 11.2], "RPBE": [-1.03, 0.65, 8.8, 9.7, 10.4], "bonds_at_the_saddle": "C–H 1.30 Å", "log10_prefactor": 15.5}, {"step": "Ta(cyclo[CCHCHCHCH])(Cp)* → Ta(Cp)* + cyclo[CCHCHCHCH]*", "rev-vdW-DF2": [0.24, 1.69, -4.4, -1.2, 1.1], "r²SCAN+rVV10": [0.24, 1.82, -5.8, -2.4, 0.1], "optB88-vdW": [0.18, 1.57, -3.1, -0.2, 1.9], "RPBE": [-0.1, 1.31, -0.4, 2.1, 3.8], "bonds_at_the_saddle": "Ta–C 2.79 Å", "log10_prefactor": 13.6}, {"step": "Ta(Cp)* → Ta(cyclo[CCHCHCHCH])* + H*", "rev-vdW-DF2": [-0.44, 0.62, 7.0, 8.0, 8.7], "r²SCAN+rVV10": [-0.5, 0.66, 6.6, 7.7, 8.4], "optB88-vdW": [-0.4, 0.68, 6.4, 7.5, 8.3], "RPBE": [-0.2, 0.75, 5.7, 6.9, 7.7], "bonds_at_the_saddle": "C–H 1.51 Å", "log10_prefactor": 13.5}, {"step": "cyclo[CCHCHCHCH]* → cyclo[CCHCCHCH]* + H*", "rev-vdW-DF2": [0.22, 1.66, -2.9, -0.2, 1.7], "r²SCAN+rVV10": [0.23, 1.83, -4.7, -1.6, 0.5], "optB88-vdW": [0.24, 1.8, -4.3, -1.4, 0.8], "RPBE": [0.44, 1.89, -5.4, -2.2, 0.0], "bonds_at_the_saddle": "C–H 1.76 Å", "log10_prefactor": 14.4}, {"step": "cyclo[CCHCCHCH]* → CHCCHCHC*", "rev-vdW-DF2": [-0.22, 1.17, 1.7, 3.8, 5.3], "r²SCAN+rVV10": [-0.28, 1.26, 0.8, 3.0, 4.6], "optB88-vdW": [-0.3, 1.1, 2.4, 4.4, 5.8], "RPBE": [-0.4, 1.12, 2.2, 4.2, 5.6], "bonds_at_the_saddle": "C–C 2.26 Å", "log10_prefactor": 14.1}, {"step": "CHCCHCHC* → CHCCH* + CHC*", "rev-vdW-DF2": [-0.33, 1.01, 3.8, 5.6, 6.8], "r²SCAN+rVV10": [-0.35, 1.05, 3.4, 5.3, 6.6], "optB88-vdW": [-0.23, 1.03, 3.6, 5.4, 6.7], "RPBE": [-0.15, 1.11, 2.8, 4.8, 6.2], "bonds_at_the_saddle": "C–C 1.98 Å", "log10_prefactor": 14.5}, {"step": "CHCCH* → CHCC* + H*", "rev-vdW-DF2": [-0.18, 0.91, 5.7, 7.2, 8.2], "r²SCAN+rVV10": [-0.25, 0.87, 6.1, 7.5, 8.5], "optB88-vdW": [-0.32, 0.8, 6.9, 8.1, 9.0], "RPBE": [-0.21, 0.87, 6.1, 7.5, 8.5], "bonds_at_the_saddle": "C–H 1.63 Å", "log10_prefactor": 15.2}, {"step": "Ta5N6(s) → 5 TaN(s) + N*", "times": "1/5", "reaction_energy_eV": {"rev-vdW-DF2": -0.7, "r²SCAN+rVV10": -0.81, "optB88-vdW": -0.7, "RPBE": -0.83}}, {"step": "CHC* → C2* + H*", "rev-vdW-DF2": [-0.42, 0.94, 4.3, 5.9, 7.0], "r²SCAN+rVV10": [-0.46, 0.95, 4.2, 5.8, 6.9], "optB88-vdW": [-0.46, 0.91, 4.6, 6.1, 7.2], "RPBE": [-0.35, 0.98, 3.8, 5.5, 6.7], "bonds_at_the_saddle": "C–H 1.67 Å", "log10_prefactor": 14.1}, {"step": "2 H* → H2(g)", "times": "4", "note": "No minimum was found for H2*, whose pieces stand for it.", "rev-vdW-DF2": [1.92, 1.92, -4.5, -1.0, 1.4], "r²SCAN+rVV10": [2.09, 2.09, -6.3, -2.5, 0.2], "optB88-vdW": [1.9, 1.9, -4.3, -0.9, 1.6], "RPBE": [1.61, 1.61, -1.2, 1.7, 3.8], "log10_prefactor": 15.9}]}, {"dose": "N2H4", "sum": "Ta(cyclo[CCHCHCHCH])* + 7/4 N2H4(g) + CHCC* + C2* + 1/5 N* → 1/5 Ta5N6(s) + 2 CH3CCH(g) + 2 C2H2(g) + 5/4 N2(g)", "steps": [{"step": "Ta(cyclo[CCHCHCHCH])* → Ta* + cyclo[CCHCHCHCH]*", "rev-vdW-DF2": [0.98, 2.51, -12.8, -8.2, -4.9], "r²SCAN+rVV10": [1.06, 2.64, -14.2, -9.4, -5.9], "optB88-vdW": [0.93, 2.4, -11.6, -7.2, -4.1], "RPBE": [1.26, 2.61, -13.9, -9.1, -5.7], "bonds_at_the_saddle": "Ta–C 3.62 Å", "log10_prefactor": 13.9}, {"step": "cyclo[CCHCHCHCH]* → cyclo[CCHCCHCH]* + H*", "values": "as above"}, {"step": "cyclo[CCHCCHCH]* → CHCCHCHC*", "values": "as above"}, {"step": "CHCCHCHC* → CHCCH* + CHC*", "values": "as above"}, {"step": "N2H4(g) → N2H4*", "times": "7/4", "rev-vdW-DF2": [-2.03, 0.0, 5.2, 5.1, 5.1], "r²SCAN+rVV10": [-2.23, 0.0, 5.2, 5.1, 5.1], "optB88-vdW": [-2.05, 0.0, 5.2, 5.1, 5.1], "RPBE": [-1.17, 0.0, 5.2, 5.1, 5.1]}, {"step": "N2H4* → NH2NH* + H*", "times": "7/4", "rev-vdW-DF2": [-1.47, 0.51, 9.4, 10.1, 10.6], "r²SCAN+rVV10": [-1.53, 9.2, 9.9, 10.4], "optB88-vdW": [-1.49, 0.53, 9.2, 9.9, 10.4], "RPBE": [-1.29, 0.5, 9.6, 10.3, 10.7], "bonds_at_the_saddle": "N–H 1.31 Å", "log10_prefactor": 14.6}, {"step": "NH2NH* → NH2N* + H*", "times": "7/4", "rev-vdW-DF2": [-0.8, 0.87, 5.4, 6.8, 7.7], "r²SCAN+rVV10": [-0.84, 0.91, 5.0, 6.4, 7.4], "optB88-vdW": [-0.84, 0.89, 5.3, 6.7, 7.6], "RPBE": [-0.87, 0.81, 6.1, 7.3, 8.2], "bonds_at_the_saddle": "N–H 1.39 Å", "log10_prefactor": 14.4}, {"step": "NH2N* → NHN* + H*", "times": "5/4", "rev-vdW-DF2": [-1.22, 0.91, 4.5, 5.9, 6.9], "r²SCAN+rVV10": [-1.33, 0.98, 3.8, 5.3, 6.4], "optB88-vdW": [-1.19, 0.98, 3.8, 5.3, 6.4], "RPBE": [-0.9, 1.05, 3.0, 4.7, 5.9], "bonds_at_the_saddle": "N–H 1.32 Å", "log10_prefactor": 13.9}, {"step": "NH2N* → NH2* + N*", "times": "1/2", "rev-vdW-DF2": [-2.18, 0.4, 9.6, 10.3, 10.8], "r²SCAN+rVV10": [-2.32, 0.49, 8.6, 9.5, 10.1], "optB88-vdW": [-2.29, 0.36, 10.0, 10.6, 11.1], "RPBE": [-2.16, 0.39, 9.8, 10.4, 10.9], "bonds_at_the_saddle": "N–N 1.83 Å", "log10_prefactor": 13.8}, {"step": "NHN* → N2* + H*", "times": "5/4", "rev-vdW-DF2": [-0.34, 1.31, 0.3, 2.6, 4.1], "r²SCAN+rVV10": [-0.34, 1.42, -0.8, 1.6, 3.3], "optB88-vdW": [-0.36, 1.37, -0.3, 2.0, 3.7], "RPBE": [-0.32, 1.31, 0.4, 2.6, 4.2], "bonds_at_the_saddle": "N–H 1.41 Å", "log10_prefactor": 14.1}, {"step": "N2* → N2(g)", "times": "5/4", "rev-vdW-DF2": [1.8, 1.8, -2.1, 1.2, 3.4], "r²SCAN+rVV10": [2.04, 2.04, -4.6, -0.9, 1.7], "optB88-vdW": [1.78, 1.78, -1.9, 1.3, 3.6], "RPBE": [0.93, 0.93, 7.2, 8.8, 10.0], "log10_prefactor": 17.0}, {"step": "NH2* → NH* + H*", "times": "1/2", "rev-vdW-DF2": [-0.64, 1.0, 4.3, 5.8, 6.9], "r²SCAN+rVV10": [-0.66, 1.03, 3.9, 5.5, 6.7], "optB88-vdW": [-0.66, 1.06, 3.6, 5.3, 6.5], "RPBE": [-0.55, 1.1, 3.2, 4.9, 6.2], "bonds_at_the_saddle": "N–H 1.44 Å", "log10_prefactor": 14.6}, {"step": "Ta* → Ta(s)", "reaction_energy_eV": {"rev-vdW-DF2": -1.59, "r²SCAN+rVV10": -1.78, "optB88-vdW": -1.56, "RPBE": -1.72}}, {"step": "CHCC* + H* → CHCCH*", "rev-vdW-DF2": [0.18, 1.09, 1.8, 3.8, 5.2], "r²SCAN+rVV10": [0.25, 1.12, 1.4, 3.5, 4.9], "optB88-vdW": [0.32, 1.12, 1.5, 3.5, 5.0], "RPBE": [0.21, 1.08, 1.9, 3.9, 5.2], "bonds_at_the_saddle": "C–H 1.63 Å", "log10_prefactor": 13.4}, {"step": "CHCCH* + H* → CH2CCH*", "times": "2", "rev-vdW-DF2": [-0.19, 1.51, -1.5, 1.2, 3.2], "r²SCAN+rVV10": [-0.3, 1.49, -1.2, 1.5, 3.3], "optB88-vdW": [-0.27, 1.47, -1.0, 1.7, 3.5], "RPBE": [-0.26, 1.47, -1.0, 1.7, 3.5], "bonds_at_the_saddle": "C–H 1.61 Å", "log10_prefactor": 14.6}, {"step": "CH2CCH* + H* → CH3CCH*", "times": "2", "rev-vdW-DF2": [0.82, 1.3, -0.1, 2.3, 4.0], "r²SCAN+rVV10": [0.88, 1.35, -0.6, 1.9, 3.6], "optB88-vdW": [0.83, 1.32, -0.2, 2.2, 3.9], "RPBE": [0.74, 1.23, 0.7, 2.9, 4.5], "bonds_at_the_saddle": "C–H 1.61 Å", "log10_prefactor": 13.8}, {"step": "CH3CCH* → CH3CCH(g)", "times": "2", "rev-vdW-DF2": [3.53, 3.53, -19.3, -12.8, -8.3], "r²SCAN+rVV10": [3.88, 3.88, -23.0, -15.9, -10.9], "optB88-vdW": [3.49, 3.49, -18.9, -12.5, -8.0], "RPBE": [2.45, 2.45, -7.9, -3.4, -0.3], "log10_prefactor": 18.2}, {"step": "C2* + H* → CHC*", "rev-vdW-DF2": [0.42, 1.36, -0.8, 1.7, 3.4], "r²SCAN+rVV10": [0.46, 1.41, -1.4, 1.2, 3.0], "optB88-vdW": [0.46, 1.37, -0.9, 1.6, 3.3], "RPBE": [0.35, 1.34, -0.6, 1.8, 3.6], "bonds_at_the_saddle": "C–H 1.67 Å", "log10_prefactor": 13.6}, {"step": "CHC* + H* → C2H2*", "times": "2", "rev-vdW-DF2": [-0.04, 1.26, 0.5, 2.8, 4.4], "r²SCAN+rVV10": [-0.06, 1.35, -0.5, 2.0, 3.7], "optB88-vdW": [-0.06, 1.23, 0.8, 3.0, 4.6], "RPBE": [-0.17, 1.25, 0.6, 2.9, 4.5], "bonds_at_the_saddle": "C–H 1.88 Å", "log10_prefactor": 13.8}, {"step": "C2H2* → C2H2(g)", "times": "2", "rev-vdW-DF2": [3.64, 3.64, -21.1, -14.5, -9.8], "r²SCAN+rVV10": [3.97, 3.97, -24.6, -17.4, -12.3], "optB88-vdW": [3.6, 3.6, -20.7, -14.1, -9.5], "RPBE": [2.92, 2.92, -13.5, -8.1, -4.4], "log10_prefactor": 17.5}, {"step": "3/5 Ta(s) + N* → 1/5 Ta3N5(s)", "times": "5/3", "reaction_energy_eV": {"rev-vdW-DF2": -0.31, "r²SCAN+rVV10": -0.41, "optB88-vdW": -0.35, "RPBE": -0.19}}, {"step": "5/7 Ta3N5(s) → 3/7 Ta5N6(s) + N*", "times": "7/15", "reaction_energy_eV": {"rev-vdW-DF2": -0.91, "r²SCAN+rVV10": -0.68, "optB88-vdW": -0.7, "RPBE": -0.57}}, {"step": "TaCp(NH)* → TaCpN* + H*", "times": "1/2", "rev-vdW-DF2": [-0.71, 0.69, 6.7, 7.8, 8.6], "r²SCAN+rVV10": [-0.71, 0.75, 6.2, 7.4, 8.2], "optB88-vdW": [-0.73, 0.71, 6.5, 7.7, 8.5], "RPBE": [-0.65, 0.69, 6.8, 7.9, 8.7], "bonds_at_the_saddle": "N–H 1.39 Å", "log10_prefactor": 13.9}, {"step": "TaCpN* → Ta(Cp)* + N*", "times": "1/2", "rev-vdW-DF2": [0.71, 1.06, 1.7, 3.6, 5.0], "r²SCAN+rVV10": [0.7, 1.09, 1.4, 3.4, 4.8], "optB88-vdW": [0.66, 1.0, 2.4, 4.2, 5.5], "RPBE": [0.93, 3.1, 4.8, 6.0], "bonds_at_the_saddle": "Ta–N 3.50 Å", "log10_prefactor": 13.0}, {"step": "Ta(Cp)* + NH* → TaCp(NH)*", "times": "1/2", "note": "Its lowest proposed path had no saddle. Any further barrier is the height of a pose on that path over the lowest one.", "rev-vdW-DF2": [-0.04, 0.47, 8.2, 9.2, 9.9], "r²SCAN+rVV10": [-0.02, 0.5, 7.9, 8.9, 9.6], "optB88-vdW": [0.0, 0.45, 8.4, 9.3, 10.0], "RPBE": [0.09, 0.5, 7.9, 8.9, 9.6], "log10_prefactor": 13.3}]}]}, "competing_reactions": {"fastest_steps_of_each_reactant_and_ligand": {"TaH3Cp2*": [{"step": "TaH3Cp2* → TaH2Cp2* + H*, with no saddle by assumption", "values": "as above"}, {"step": "TaH3Cp2* → TaH2Cp2* + H*", "note": "Its top isn't a converged saddle, but is held where a learned potential's was.", "rev-vdW-DF2": [-1.28, 0.35, 9.8, 10.2, 10.5], "r²SCAN+rVV10": [-1.4, 0.32, 10.1, 10.5, 10.8], "optB88-vdW": [-1.2, 0.4, 9.1, 9.7, 10.1], "RPBE": [-0.86, 0.48, 8.3, 9.0, 9.5], "log10_prefactor": 13.2}, {"step": "TaH3Cp2* → TaH3(Cp)* + (Cp)*", "rev-vdW-DF2": [-2.09, 8.4, 9.3, 10.0], "r²SCAN+rVV10": [-2.21, 0.58, 8.0, 9.0, 9.7], "optB88-vdW": [-1.98, 0.52, 8.7, 9.5, 10.1], "RPBE": [-1.85, 0.49, 9.0, 9.8, 10.4], "bonds_at_the_saddle": "Ta–C 3.19 Å", "log10_prefactor": 14.1}, {"step": "TaH3Cp2* → TaH3Cp2(g)", "rev-vdW-DF2": [3.49, 3.49, -19.0, -12.5, -8.0], "r²SCAN+rVV10": [3.88, 3.88, -23.1, -15.9, -10.8], "optB88-vdW": [3.59, 3.59, -20.0, -13.3, -8.7], "RPBE": [1.39, 1.39, 3.3, 5.9, 7.8], "log10_prefactor": 18.2}], "N2H4*": [{"step": "N2H4* → 2 NH2*", "rev-vdW-DF2": [-3.77, 0.27, 11.2, 11.5, 11.8], "r²SCAN+rVV10": [-4.01, 0.33, 10.5, 11.0, 11.4], "optB88-vdW": [-3.88, 0.24, 11.5, 11.8, 12.1], "RPBE": [-3.75, 0.28, 11.0, 11.5, 11.8], "bonds_at_the_saddle": "N–N 1.72 Å", "log10_prefactor": 13.9}, {"step": "N2H4* → NH2NH* + H*", "values": "as above"}, {"step": "N2H4* → N2H4(g)", "rev-vdW-DF2": [2.03, 2.03, -3.4, 0.2, 2.7], "r²SCAN+rVV10": [2.23, 2.23, -5.5, -1.5, 1.2], "optB88-vdW": [2.05, 2.05, -3.6, 0.0, 2.5], "RPBE": [1.17, 1.17, 5.8, 7.8, 9.2], "log10_prefactor": 18.1}], "(Cp)*": [{"step": "(Cp)* → cyclo[CCHCHCHCH]* + H*", "rev-vdW-DF2": [-0.78, 0.79, 6.0, 7.3, 8.2], "r²SCAN+rVV10": [-0.8, 0.83, 5.5, 6.9, 7.9], "optB88-vdW": [-0.82, 0.78, 6.1, 7.3, 8.2], "RPBE": [-0.88, 0.81, 5.7, 7.1, 8.0], "bonds_at_the_saddle": "C–H 1.72 Å", "log10_prefactor": 14.2}]}, "the_precursor_alone": {"about": "One dose and purge of the precursor on the clean face at 400 °C, in rev-vdW-DF2's simulation.", "gases_given_off_less_taken_up_per_nm2": {"H2(g)": 7.2, "TaH3Cp2(g)": -1.9, "C2H2(g)": 0.3}, "left_on_each_nm2": {"CHCC*": 1.9, "Ta(cyclo[CCHCHCHCH])*": 1.9, "C2*": 1.6}, "doubt": "For its gases to leave at 400 °C, the model's crowding has to weaken their binding: C2H2's by at least 1.2 eV. On a real face they may stay, or react in another way.", "one_of_its_routes": "TaH3Cp2(g) → Ta(cyclo[CCHCHCHCH])* + CHCC* + 4 H2(g) + C2*", "steps": [{"step": "TaH3Cp2(g) → TaH3Cp2*", "values": "as above"}, {"step": "TaH3Cp2* → TaH2Cp2* + H*, with no saddle by assumption", "values": "as above"}, {"step": "TaH2Cp2* → TaHCp2* + H*", "values": "as above"}, {"step": "TaHCp2* → TaCp2* + H*", "values": "as above"}, {"step": "TaCp2* → Ta(cyclo[CCHCHCHCH])(Cp)* + H*", "values": "as above"}, {"step": "Ta(cyclo[CCHCHCHCH])(Cp)* → Ta(Cp)* + cyclo[CCHCHCHCH]*", "values": "as above"}, {"step": "Ta(Cp)* → Ta(cyclo[CCHCHCHCH])* + H*", "values": "as above"}, {"step": "cyclo[CCHCHCHCH]* → cyclo[CCHCCHCH]* + H*", "values": "as above"}, {"step": "cyclo[CCHCCHCH]* → CHCCHCHC*", "values": "as above"}, {"step": "CHCCHCHC* → CHCCH* + CHC*", "values": "as above"}, {"step": "CHCCH* → CHCC* + H*", "values": "as above"}, {"step": "CHC* → C2* + H*", "values": "as above"}, {"step": "2 H* → H2(g)", "times": "4", "values": "as above"}]}, "by_thermodynamics": {"about": "Each reactant's most favourable overall reaction by itself or with the film, whatever its rate, among the calculated solids and this network's gases, by rev-vdW-DF2's free energy at 300 °C.", "TaH3Cp2": {"reaction": "TaH3Cp2(g) → TaC(s) + 23/4 C(s) + 13/4 CH4(g)", "electronic energy, and free energy at 200, 300 and 400 °C with each gas at 1 bar, in eV": {"rev-vdW-DF2": [-5.56, -6.83, -7.1, -7.36], "r²SCAN+rVV10": [-5.74, -7.01, -7.28, -7.54], "optB88-vdW": [-5.63, -6.89, -7.16, -7.42], "RPBE": [-4.81, -6.08, -6.35, -6.61]}, "agreement": "The functionals agree on the sign at 300 °C, where they differ by up to 0.93 eV, or 13% of its mean size."}, "N2H4": {"reaction": "10 TaN(s) + N2H4(g) → 2 Ta5N6(s) + 2 H2(g)", "electronic energy, and free energy at 200, 300 and 400 °C with each gas at 1 bar, in eV": {"rev-vdW-DF2": [-1.92, -3.01, -3.12, -3.24], "r²SCAN+rVV10": [-1.81, -2.9, -3.02, -3.14], "optB88-vdW": [-2.19, -3.28, -3.4, -3.52], "RPBE": [-1.18, -2.27, -2.39, -2.51]}, "agreement": "The functionals agree on the sign at 300 °C, where they differ by up to 1.01 eV, or 34% of its mean size."}}, "decomposition_in_the_gas": {"method": "Single points in Gaussian bases in our DFT code, on PBE0-D3(BJ) structures, for the single steps that a search with the learned potential OrbMol-v2 found likeliest. Saddles have transition-state theory's rates, and bonds that break without one a ceiling, from rejoining at every collision. The rates are for 10 Pa of the vapour in 100 Pa of N2, and are forward ones alone, so less is lost where the products rejoin. Surfaces, chains and routes of several steps aren't counted, and can be far faster. Against 5 measured rates of silanes' and aluminium alkyls' eliminations at high pressure, the rates were off by a mean factor of 18.1 in ωB97M-V, 19.8 in PBE0-D3(BJ) and 86.0 in r²SCAN-D4. As free-energy barriers, in ωB97M-V, 8 differences between them of over 0.2 eV (0.68 on average) were 29% off, and 100% had the right sign. So ωB97M-V missed our pass mark (tenfold, with differences under 50% off and 85% right in sign). No transition metal's rate was checked, nor the slowing at low pressure. These rates aren't in the simulation.", "TaH3Cp2": {"fastest_at_400_°C": "TaH3Cp2 → TaHCp2 + H2", "doubts": ["Some of these results are doubtful; see the notes after them."], "log10 of a ceiling on the calculated channels' forward rate per second at 200, 300 and 400 °C": {"ωB97M-V": [4.0, 5.8, 6.4], "PBE0-D3(BJ)": [3.6, 5.7, 6.4], "r²SCAN-D4": [3.8, 5.7, 6.4], "ωB97M(2)": [2.4, 5.0, 6.2], "CCSD(T)": [3.4, 5.6, 6.4]}, "notes_on_the_results": {"doubts": ["The fastest channel, TaH3Cp2 → TaHCp2 + H2, needs a change of spin, so its real rate may be lower by many powers of ten."]}}, "N2H4": {"fastest_at_400_°C": "N2H4 → 2 NH2", "doubts": ["The total lacks N2H4 → NHNH + H2, which has no rate but may be faster."], "log10 of a ceiling on the calculated channels' forward rate per second at 200, 300 and 400 °C": {"ωB97M-V": [-16.7, -11.6, -8.0], "PBE0-D3(BJ)": [-16.1, -11.1, -7.6], "r²SCAN-D4": [-13.5, -9.0, -5.9], "ωB97M(2)": [-16.8, -11.7, -8.1], "CCSD(T)": [-15.6, -10.7, -7.3]}}}}, "simulated_growth": {"about": "Simulated every 25 °C. Growth is the metal's atoms a nm² in the last cycle, and counts from 0.15. It's unlimited, as in chemical vapour deposition, if it's over 30 or if a dose of the precursor by itself still deposits over a quarter as much after 200 to 1,900 s of it, on the shared steps, which lack any traps or routes that this cycle's add. That deposit may then still be changing, by tenfold or more. What one reactant deposits otherwise is named at about that share, and etching is a net loss of the metal. Such rates assume an endless supply of gas. Self-limited growth needn't be saturated, since the cycle may clear the residues that stop a reactant by itself. A window is where growth is self-limited, the metal's share of the deposit is within 9 at.% of the film's, the precursor doesn't go on depositing with its residues, and no foreign solid is named. One is named only if it's favoured at the end of every dose (in unlimited growth, of the precursor's), among the elements and the incomplete set of compounds, nearly all binary, that were calculated. The face also has to hold over one atom a nm² of each of its foreign elements, even if only in whole ligands, so a solid may be favoured within a window too. Of several, the one that gains most for each of its atoms is named, though another may be more stable. Where the cycles swing, and no solid passes that test in all of them, one that passes it in over half of them is named. Wherever growth passed those tests as self-limited, up to five cycles were also run with the precursor's dose 100 times as long, and likewise with that of any co-reactant with Al or Zn. The precursor's part of a deposit is its metal, and that co-reactant's is all the rest. Unless that part was then under 4.5 atoms a nm², or under 7.5 times the usual growth, whole runs followed with the dose 10 and 100 times as long, and one that swings gives its mean. A rise from one length to the next is steep if each usual dose's length adds over 0.15 atoms a nm², and over a quarter of the usual growth. Growth doesn't count as self-limited where that part passes 45 atoms a nm² (80 for the precursor on a metal, with a co-reactant of Si or B, or with one of Al or Zn where the precursor alone deposits under 0.15) with or after a steep rise, even if it then levels off. Where the hundredfold dose gave under 45, but over 13.5 and over 22.5 times the usual growth, a dose 1,000 times as long was run too, which counts only if its own rise is steep. All those runs start from the clean face, which a longer dose can poison sooner, so a rise can be missed. The amounts are given up to 400 °C, and not for the further runs. All four functionals put every checked deposition from a halide, a carbonyl or RuO4 too far uphill, by about half of its enthalpy's mean size, so a lack of growth, or etching, may be false even where they agree.", "doubt": "On a nitride the model has only some of the states through which a real cycle may run, and the metal has to lose its halogens and organic ligands before it joins the film. That can decide the outcome, so a lack of growth may be false. As the precursor lands, a ligand already lets go of much of its hold on the metal, so its binding includes that, and its first barriers aren't those of the whole molecule. Whether a search finds such a form is partly chance, and can make similar precursors' binding differ by over 2 eV. The precursor's carbon has no sink in the model's main runs, so any that stays shuts the face, and limits the growth by assumption. A lack of deposition by the precursor alone, or a window's upper end, is therefore no sign that it's stable. In the other limit, if its carbon can also become graphite with no barrier, which may be too easy, the precursor alone first goes on depositing at 650 °C in rev-vdW-DF2. Only bare C atoms and chains become graphite, so any other fragments can jam the face, and delay that by over 100 K. In rev-vdW-DF2 at 225 to 250 and 325 to 400 °C a dose converts or removes nearly all of the main solid in the one layer within reach, so with a deeper reach it might go on.", "rev-vdW-DF2": {"outcomes": {"50 to 175 °C": "no growth of TaN", "200 °C": "no growth of TaN, with solid C favoured", "225 to 250 °C": "no growth of TaN, with solid C favoured; a dose converts or removes nearly all of the main solid within reach, so the amounts may depend on that assumed depth", "275 °C": "no growth of TaN, with solid C favoured", "300 °C": "no growth of TaN", "325 to 475 °C": "no growth of TaN; a dose converts or removes nearly all of the main solid within reach, so the amounts may depend on that assumed depth", "500 to 525 °C": "self-limited growth; a dose converts or removes nearly all of the main solid within reach, so the amounts may depend on that assumed depth", "550 to 575 °C": "self-limited growth, with solid C favoured; a dose converts or removes nearly all of the main solid within reach, so the amounts may depend on that assumed depth", "600 to 650 °C": "self-limited growth; a dose converts or removes nearly all of the main solid within reach, so the amounts may depend on that assumed depth"}, "°C": [100, 150, 200, 250, 300, 350, 400], "Ta in a cycle": [0, 0, 0, 0, 0, 0, 0], "N in a cycle": [0, 0, 0, 0, 0, 0, 0], "Ta from the precursor alone, with no sink for its carbon": [0, 0, 0, 0, 0, 0, 0], "Ta from the precursor alone, if its residues can form solids, and its carbon graphite, with no barrier": [0, 0, 0, 0, 0, 0, 0], "C left in broken ligands by its first dose": [9.4, 9.5, 9.6, 9.8, 12, 18, 18], "at_400_°C_where_the_cycles_give_no_growth": {"left_on_each_nm2": {"Ta(cyclo[CCHCHCHCH])*": 4.1, "N*": 3.6, "H*": 0.067}, "most_limiting_step": "Ta(cyclo[CCHCHCHCH])* → Ta* + cyclo[CCHCHCHCH]*, in the dose and purge of N2H4. Its barrier on the bare face is 2.51 eV. Made ten times faster both ways, it raises the growth a few cycles later from 0.00097 to 0.0095, the most of 36 tried that pile up no residue. Over the last 20 of 200 more cycles the mean growth is 0.0094 with that haste, and 0.00097 without. It makes a bare adatom, which real growth may not need."}}, "r²SCAN+rVV10": {"outcomes": {"50 to 200 °C": "no growth of TaN", "225 to 250 °C": "no growth of TaN, with solid C favoured", "275 to 425 °C": "no growth of TaN", "450 to 525 °C": "no growth of TaN; a dose converts or removes nearly all of the main solid within reach, so the amounts may depend on that assumed depth", "550 °C": "self-limited growth; a dose converts or removes nearly all of the main solid within reach, so the amounts may depend on that assumed depth", "575 °C": "self-limited growth, with solid C favoured; a dose converts or removes nearly all of the main solid within reach, so the amounts may depend on that assumed depth", "600 to 650 °C": "self-limited growth; a dose converts or removes nearly all of the main solid within reach, so the amounts may depend on that assumed depth"}, "°C": [100, 150, 200, 250, 300, 350, 400], "Ta in a cycle": [0, 0, 0, 0, 0, 0, 0], "N in a cycle": [0, 0, 0, 0, 0, 0, 0], "Ta from the precursor alone, with no sink for its carbon": [0, 0, 0, 0, 0, 0, 0], "Ta from the precursor alone, if its residues can form solids, and its carbon graphite, with no barrier": [0, 0, 0, 0, 0, 0, 0], "still_changing_in_the_last_cycle": "200 °C", "C left in broken ligands by its first dose": [9.4, 9.4, 9.5, 9.5, 9.8, 13, 18], "at_400_°C_where_the_cycles_give_no_growth": {"left_on_each_nm2": {"Ta(cyclo[CCHCHCHCH])*": 4.0, "N*": 3.6, "H*": 0.78}, "most_limiting_step": "Ta(cyclo[CCHCHCHCH])* → Ta* + cyclo[CCHCHCHCH]*, in the dose and purge of N2H4. Its barrier on the bare face is 2.64 eV. Made ten times faster both ways, it raises the growth a few cycles later from 8.9e-05 to 0.00084, the most of 3 tried that pile up no residue. Over the last 20 of 200 more cycles the mean growth is 0.00084 with that haste, and 8.9e-05 without. It makes a bare adatom, which real growth may not need."}}, "optB88-vdW": {"outcomes": {"50 to 200 °C": "no growth of TaN", "225 to 250 °C": "no growth of TaN, with solid C favoured", "275 to 400 °C": "no growth of TaN", "425 to 450 °C": "no growth of TaN; a dose converts or removes nearly all of the main solid within reach, so the amounts may depend on that assumed depth", "475 to 500 °C": "self-limited growth; a dose converts or removes nearly all of the main solid within reach, so the amounts may depend on that assumed depth", "525 to 600 °C": "self-limited growth, with solid C favoured; a dose converts or removes nearly all of the main solid within reach, so the amounts may depend on that assumed depth", "625 to 650 °C": "self-limited growth; a dose converts or removes nearly all of the main solid within reach, so the amounts may depend on that assumed depth"}, "°C": [100, 150, 200, 250, 300, 350, 400], "Ta in a cycle": [0, 0, 0, 0, 0, 0, 0.0059], "N in a cycle": [0, 0, 0, 0, 0, 0, 0.0086], "Ta from the precursor alone, with no sink for its carbon": [0, 0, 0, 0, 0, 0, 0], "Ta from the precursor alone, if its residues can form solids, and its carbon graphite, with no barrier": [0, 0, 0, 0, 0, 0, 0], "C left in broken ligands by its first dose": [9.4, 10, 10, 12, 17, 19, 19], "at_400_°C_where_the_cycles_give_no_growth": {"left_on_each_nm2": {"Ta(cyclo[CCHCHCHCH])*": 3.9, "N*": 3.6, "TaCpN*": 0.12}, "most_limiting_step": "Ta(cyclo[CCHCHCHCH])* → Ta* + cyclo[CCHCHCHCH]*, in the dose and purge of N2H4. Its barrier on the bare face is 2.40 eV. Made ten times faster both ways, it raises the growth a few cycles later from 0.0059 to 0.046, the most of 34 tried that pile up no residue. Over the last 20 of 200 more cycles the mean growth is 0.037 with that haste, and 0.0059 without. It makes a bare adatom, which real growth may not need."}}, "RPBE": {"outcomes": {"50 to 200 °C": "no growth of TaN", "225 to 525 °C": "no growth of TaN, with solid C favoured", "550 °C": "no growth of TaN, with solid C favoured; a dose converts or removes nearly all of the main solid within reach, so the amounts may depend on that assumed depth", "575 to 650 °C": "no growth of TaN; a dose converts or removes nearly all of the main solid within reach, so the amounts may depend on that assumed depth"}, "°C": [100, 150, 200, 250, 300, 350, 400], "Ta in a cycle": [0, 0, 0, 0, 0, 0, 0], "N in a cycle": [0, 0, 0, 0, 0, 0, 0], "Ta from the precursor alone, with no sink for its carbon": [0, 0, 0, 0, 0, 0, 0], "Ta from the precursor alone, if its residues can form solids, and its carbon graphite, with no barrier": [0, 0, 0, 0, 0, 0, 0], "C left in broken ligands by its first dose": [8.9, 9.3, 9.4, 9.6, 11, 12, 16], "at_400_°C_where_the_cycles_give_no_growth": {"left_on_each_nm2": {"N*": 3.6, "TaCpN*": 2.1, "CHCC*": 1.5}, "most_limiting_step": "Ta(cyclo[CCHCHCHCH])* → Ta* + cyclo[CCHCHCHCH]*, in the dose and purge of TaH3Cp2. Its barrier on the bare face is 2.61 eV. Made ten times faster both ways, it raises the growth a few cycles later from 3e-08 to 1.4e-07, the most of 67 tried that pile up no residue. Over the last 20 of 200 more cycles the mean growth is 1.7e-07 with that haste, and 3e-08 without. It makes a bare adatom, which real growth may not need."}}, "rev-vdW-DF2, if every adsorbate crowds every other": {"50 to 225 °C": "no growth of TaN", "250 to 550 °C": "no growth of TaN, with solid C favoured", "575 °C": "self-limited growth, with solid C favoured; a dose converts or removes nearly all of the main solid within reach, so the amounts may depend on that assumed depth", "600 °C": "self-limited growth, off the film's composition, with solid C favoured; a dose converts or removes nearly all of the main solid within reach, so the amounts may depend on that assumed depth", "625 to 650 °C": "self-limited growth, with solid C favoured; a dose converts or removes nearly all of the main solid within reach, so the amounts may depend on that assumed depth"}}, "one_simulated_cycle": {"about": "Cycle 25 of rev-vdW-DF2's simulation at 500 °C, on each nm². Only the largest amounts are given.", "doses": [{"dose": "TaH3Cp2", "gases_given_off_less_taken_up": {"H2(g)": 0.91, "TaH3Cp2(g)": -0.2, "N2(g)": 0.053, "C2H2(g)": 0.0067}, "left_after_its_purge": {"Ta(cyclo[CCHCHCHCH])*": 3.7, "N*": 3.4, "CHCC*": 0.33, "C2*": 0.32}, "change_in_solids": {"TaN(s)": 0.17}}, {"dose": "N2H4", "gases_given_off_less_taken_up": {"H2(g)": 6200000, "N2H4(g)": -3100000, "N2(g)": 3100000, "NH3(g)": 30, "CH3CCH(g)": 0.33, "C2H2(g)": 0.32, "CpH(g)": 0.056}, "left_after_its_purge": {"N*": 3.6, "Ta(cyclo[CCHCHCHCH])*": 3.5, "C2*": 0.052, "CHCC*": 0.052}, "change_in_solids": {}}]}, "simulated_window_up_to_400_°C": {"rev-vdW-DF2": "none", "r²SCAN+rVV10": "none", "optB88-vdW": "none", "RPBE": "none", "agreement": "No functional has one.", "rev-vdW-DF2, if every adsorbate crowds every other": "none", "rev-vdW-DF2, if the steps whose tops weren't found have no barrier": "none", "solids_within_a_cycle": "At 500 °C rev-vdW-DF2 favours solid C after TaH3Cp2, by 0.89 eV an atom. The model keeps such atoms on top, for another dose to remove, so a real film may be less pure, or that solid."}}